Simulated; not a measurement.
{"formula": "TlSb2Cl7", "space_group": "P-1", "property": "relaxed structure and formation energy", "method": {"name": "r²SCAN+rVV10", "program": "our DFT code"}, "notes": ["A learned potential took the relaxation's first steps, and DFT finished it. No distortion of lower symmetry was looked for, except any that an order of spins or orbitals brings, so the crystal may be unstable against one.", "The values with spin–orbit coupling rest on a further run, with no atom moved. All the others leave it out. In our tests on six compounds, our DFT code and VASP differed by 0.01 eV per atom on average in the coupling's effect on the formation energy.", "The hull is built from a list of measured and predicted phases of these elements, in the same method. Most of those were relaxed by a learned potential and then loosely by DFT, which in a few left the potential's cell as it was.", "Without spin–orbit coupling, which lowers free atoms of Tl, Pb, Bi and Po, the cohesive energy is too high.", "A label such as Sb1 counts that element's sites, in the structure's order.", "The formation energy is relative to hcp Tl, rhombohedral Sb and Cl₂ molecules.", "Our list of phases has no other structure of this formula, so none was compared.", "Without spin–orbit coupling, the gap in r²SCAN+rVV10 of a halide of Tl or Pb is typically about 10% too narrow.", "With spin–orbit coupling a gap in r²SCAN+rVV10 is usually too narrow, so it needn't be nearer the real one than the gap without."], "values": {"formation_energy_eV_per_atom": -1.129, "energy_above_hull_meV_per_atom": 3, "cohesive_energy_eV_per_atom": 2.84, "band_gap_eV": 3.57, "gap_is_direct": false, "least_direct_gap_eV": 3.66, "density_g_per_cm3": 3.99, "volume_Å3_per_atom": 28.99, "magnetic_order": "none", "formation_energy_with_spin_orbit_eV_per_atom": -1.102, "band_gap_with_spin_orbit_eV": 3.45, "least_direct_gap_with_spin_orbit_eV": 3.54, "dimensions_of_bonding": 3, "is_polar": false, "nearest_neighbours_Å": {"Sb–Cl": 2.43, "Tl–Cl": 3.2}, "neighbours": {"Tl": "10 Cl at 3.20 to 3.79 Å [1 more Cl at 4.12 Å]", "Sb1": "6 Cl (3 at 2.43 to 2.51 and 3 at 2.87 to 3.07 Å) [1 more Cl at 3.67 Å]", "Sb2": "6 Cl (4 at 2.43 to 2.69 and 2 at 3.10 to 3.19 Å) [1 more Cl at 3.60 Å]", "Cl1": "1 Sb at 2.43 Å and 1 Tl at 3.41 Å (Sb–Cl–Tl 94°)", "Cl2 and Cl5": "2 Sb (1 at 2.43 to 2.58 and 1 at 3.05 to 3.10 Å) and 1 Tl at 3.21 to 3.35 Å", "Cl3": "2 Sb at 2.51 and 3.07 Å and 2 Tl at 3.34 and 3.39 Å", "Cl4": "2 Sb at 2.69 and 2.87 Å (117° apart) and 1 Tl at 3.20 Å", "Cl6": "2 Sb at 2.43 and 3.19 Å (106° apart) and 1 Tl at 3.79 Å", "Cl7": "1 Sb at 2.44 Å and 3 Tl (1 at 3.37, 1 at 3.57 and 1 at 3.68 Å)"}, "lowest_mixture_of_other_formulas": [{"formula": "SbCl3", "space_group": "Pnma", "share_of_atoms": 0.6, "formation_energy_eV_per_atom": -1.099, "structure_is_from": "the Materials Project"}, {"formula": "Tl2SbCl5", "space_group": "P2_1/c", "share_of_atoms": 0.4, "formation_energy_eV_per_atom": -1.181, "structure_is_by_analogy": true}], "energy_above_that_mixture_meV_per_atom": 3}, "structure": {"cell": {"a": 6.793, "b": 8.869, "c": 10.587, "alpha": 76.16, "beta": 74.45, "gamma": 73.47}, "sites": [["Tl", "2i", 0.0927, 0.1717, 0.1401], ["Sb", "2i", 0.2963, 0.643, 0.1517], ["Sb", "2i", 0.4682, 0.2532, 0.5021], ["Cl", "2i", 0.0815, 0.2507, 0.8108], ["Cl", "2i", 0.222, 0.334, 0.3371], ["Cl", "2i", 0.2526, 0.5041, 0.9834], ["Cl", "2i", 0.2646, 0.8495, 0.3311], ["Cl", "2i", 0.2981, 0.9483, 0.624], ["Cl", "2i", 0.3227, 0.5628, 0.6374], ["Cl", "2i", 0.3536, 0.8688, 0.9737]], "relaxed_in": "r²SCAN+rVV10", "before_relaxation": {"source": "a guess, made by putting other elements into another crystal's structure, and relaxing or resizing it with learned potentials", "space_group": "P-1", "cell": {"a": 7.041, "b": 8.914, "c": 10.724, "alpha": 76.09, "beta": 74.87, "gamma": 72.99}, "sites": [["Tl", "2i", 0.0795, 0.1747, 0.1405], ["Sb", "2i", 0.3027, 0.6466, 0.1474], ["Sb", "2i", 0.4763, 0.2508, 0.4991], ["Cl", "2i", 0.0637, 0.2564, 0.8066], ["Cl", "2i", 0.2552, 0.3235, 0.328], ["Cl", "2i", 0.2554, 0.502, 0.9843], ["Cl", "2i", 0.2861, 0.8529, 0.3148], ["Cl", "2i", 0.2856, 0.9557, 0.6142], ["Cl", "2i", 0.315, 0.5696, 0.6308], ["Cl", "2i", 0.3408, 0.8712, 0.9691]]}}, "notes_on_the_results": {"notes": ["Through its 10 Cl, Tl shares a face with 1 Sb, edges with 3 Tl and 4 Sb, and corners with 2 Tl and 5 Sb. Through its 6 Cl, Sb1 shares a face with 1 Tl, edges with 3 Tl and 1 Sb, and corners with 1 Tl and 2 Sb (Sb–Cl–Sb 109 to 117°). Through its 6 Cl, Sb2 shares edges with 1 Tl and 2 Sb, and corners with 4 Tl and 2 Sb (Sb–Cl–Sb 109 to 117°).", "No moments survive from a start with parallel spins.", "The band gap is indirect, from the zone-boundary point k = (0, 0.5, 0) to a point near k = (0.37, 0.47, 0.19). The least direct gap lies at a point near k = (0.33, 0.46, 0.15). Here k is in the reciprocal axes of the conventional cell."], "on_the_method": {"known_error": "On compounds with a large volume per atom in our tests, it missed measured formation enthalpies by 0.06 eV per atom and volumes by 1.7% on average. Its competing phases and elements may have used any of our builds. Put on one zero, their energies agreed within 0.13 meV per atom in nine of ten, but about one magnetic run in fifty ended in another state."}}, "run_times": {"relaxation_and_ground_state": ["The learned potential PET-MAD, first guess at the structure, which DFT may not use (20 atoms): 12 s on 4 vCPUs (Intel Xeon).", "Our DFT code, r²SCAN+rVV10 single point (20 atoms, 18 k-points, spin-polarised): 13 s on 16 vCPUs (Intel Xeon).", "Our DFT code, r²SCAN+rVV10 single point (20 atoms, 12 k-points): 17 s on 4 vCPUs (Intel Xeon).", "Our DFT code, r²SCAN+rVV10 relaxation, 2 runs (20 atoms): 25 s (72 k-points, 2 steps) and 46 s (18 k-points, 12 steps) on 16 vCPUs (Intel Xeon).", "Our DFT code, r²SCAN+rVV10 single point with band energies, 3 runs (20 atoms, 18 k-points): from 22 s (bands at 68 k-points) to 23 s (bands at 93 k-points) on 16 vCPUs, summing to 67 s.", "Our DFT code, r²SCAN+rVV10+SOC single point with band energies, 2 runs (20 atoms, 12 k-points): 23 s (bands at 15 k-points) and 29 s (with a search for the band edges over many further k-points) on 16 vCPUs (Intel Xeon).", "Together these used 56 vCPU-minutes."]}}